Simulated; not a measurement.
{"formula": "Sc2Fe3Si4", "space_group": "P2_1/c", "property": "orbital make-up of the electronic states", "method": {"name": "r²SCAN, with Löwdin's projections of the states", "program": "our DFT code", "known_error": "In our tests on 61 crystals, our DFT code and VASP agreed within 0.05 eV on a centre and 1 point on a share nine times in ten, but another choice of orbitals often changes a share by 10 to 60% of itself, and typically moves a centre by 0.1 eV, or by 0.3 for an early metal's d and 0.7 for a metal's p."}, "notes": ["Our DFT code projects the states on free atoms' orbitals, made orthogonal by Löwdin's method, and our own script averages over energy, so counts and shares are approximate.", "A shell's centre is the mean energy of the middle 80% of its filled states, over all its element's atoms, and its marks are the means around their 10% and 90% points. Its count includes its share of the bonds, so a formally empty shell has one too.", "Energies are from the Fermi level, and states are counted down to −12 eV, or −17 for Sc 3d and Si 3p. A shell may have gaps between its marks, so its centre is a mean and needn't be a level. Weight in a distant band can pull a mark far out, and the centre too.", "Densities of states are of both spins, and are converged to about 5%, except beside narrow peaks and in dips. Those at the Fermi level are averaged over about 0.1 eV, so beside a steep edge they take in its tail.", "The rest of the states lies in shells that aren't named, such as most elements' outer s, or in no orbital, as between the atoms. Most metals' empty p shells aren't projected on, so their neighbours' counts and shares take in part of that weight.", "The d shell of Sc is wide enough to take in part of the neighbours' states, so its weight in the filled states and at the Fermi level can be too high.", "The remaining notes are on the crystal's structure and ground state.", "r²SCAN puts the magnetic metals Cr, Fe and Co too low in energy beside many of their compounds, so one that has been made can seem unstable, most of all where that element is among its competing phases.", "r²SCAN can give a metal moments that are too large, or that the real one lacks, and can choose the wrong order."], "caution": "The crystal's structure or ground state is in some doubt; see the notes after the results.", "structure": {"cell": {"a": 6.26, "b": 6.453, "c": 6.427, "beta": 109.39}, "sites": [["Sc", "4e", 0.3105, 0.1787, 0.4453], ["Fe", "2a", 0, 0, 0], ["Fe", "4e", 0.2628, 0.6223, 0.2385], ["Si", "4e", 0.0297, 0.6499, 0.8719], ["Si", "4e", 0.3884, 0.5646, 0.6258]], "relaxed_in": "r²SCAN", "starting_structure": "a calculated one from the Alexandria database"}, "values": {"filled_shells": {"Sc 3d": {"electrons_per_atom": 2.1, "centre_eV": -2.63, "lower_mark_eV": -7.1, "upper_mark_eV": -0.5}, "Fe 3d": {"electrons_per_atom": 7.0, "centre_eV": -2.24, "lower_mark_eV": -4.4, "upper_mark_eV": -0.7}, "Si 3p": {"electrons_per_atom": 3.0, "centre_eV": -3.88, "lower_mark_eV": -7.5, "upper_mark_eV": -1.4}}, "states_at_the_fermi_level_per_eV_per_atom": 0.47, "mean_states_per_eV_per_atom_in_ranges_from_the_fermi_level": {"−1.5 to 0 eV": 0.7, "−0.3 to 0 eV": 0.5, "0 to 0.3 eV": 0.42, "0 to 1.5 eV": 0.61}, "shares_at_the_fermi_level_percent": {"Fe 3d": 52, "Sc 3d": 23, "Si 3p": 19, "the rest": 6}, "states_at_the_fermi_level_per_eV_per_atom_of_its_element": {"Sc 3d": 0.48, "Fe 3d": 0.74, "Si 3p": 0.2}}, "ground_state": {"method": "r²SCAN", "program": "our DFT code", "energy_above_hull_meV_per_atom": 104, "magnetic_order": "antiferromagnetic"}, "notes_on_the_results": {"notes": ["Within 1.5 eV of the Fermi level the density of states, per eV and atom and averaged over about 0.1 eV, is highest (1.00) at −1.25 eV. Within 1.5 eV of the Fermi level it is lowest (0.38) at +0.15 eV.", "The remaining notes are on the crystal's structure and ground state.", "In its magnetic order, a distortion strains the crystal by up to 1.7% and shifts atoms by up to 0.08 Å, which is averaged out in the structure that is given."]}, "run_times": {"this_property": ["Our DFT code, r²SCAN single point with density of states (36 atoms, 96 k-points, 704-point k-mesh for the density of states, spin-polarised): 12 min on 16 vCPUs (Intel Xeon)."]}}